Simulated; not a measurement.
{"material": "amorphous SiO₂/largely crystalline HfO₂ with an oxide layer of 75% Lu and 25% Gd", "family": "dipole layers between amorphous silica and largely crystalline hafnia", "design": {"dopant": "Lu", "codopant": "Gd", "share": 25}, "added_cations_1e14_per_cm2": {"Gd": 1.81, "Lu": 5.44}, "method": "Learned potentials made this structure. NEP89 quenched the two films, and PET-MAD relaxed them, and then, with every mass set to 25 u, melted the middle of the stack at 5000 K, held it at 3200 K for 4.5 ps, cooled it to 1400 K in 9 ps and then to 100 K, and relaxed it. r²SCAN in VASP at 420 eV (PAW, Γ point, dipole correction) then relaxed it for up to 12 steps, towards 0.12 eV/Å. Atoms tagged 0 stayed where the potentials put them, and those tagged 2 moved as one body. A threshold shift is the vacuum step of a blank, which is the same stack with a layer of HfO₂, less this stack's. The learned potential is poor for open 4f shells, so it melted Y in place of Gd, and only the DFT relaxation tells the two apart. There Gd is trivalent, with its 4f electrons held in the core, so their levels are left out of the gap. Our DFT code has no PAW file of Eu, Gd or Yb with 4f in the core, so VASP calculated these cells. The undoped ones are our DFT code's.", "check_against_measurements": "This method missed its check: for six elements, differences between mean shifts were 0.32 V off, where 0.25 was allowed and predicting no change gives 0.44. That supports a large change's direction, and not its size. The other quantities are unchecked. Measured with Gd alone, in other stacks: about −0.35 V from a cap of unknown dose, though +0.11 V without the gate's silicon overlayer (Caraveo-Frescas et al., Applied Physics Letters, 2012). No measured shift was compared for Lu.", "limits": "There is no silicon channel, gate metal or fixed charge, and the layer was put at the interface by hand. The potentials have no explicit long-range electrostatics. PET-MAD's energies favour large dipoles more than r²SCAN's do, so it probably exaggerates differences between layers. The slab's free faces can set its gap. The melt's height is fixed by an assumed volume for each oxide, which the added thickness mostly repeats.", "note": "This is one small glass. Its step scatters from glass to glass by 0.6 to 1.2 V, depending on the layer, so only the mean of many is a prediction. A state's shares are of its weight inside VASP's PAW spheres, and another division would give other shares.", "zero_of_the_shifts": "The blank only adds HfO₂ to HfO₂, which should shift nothing, yet its vacuum step lies 0.26 ± 0.05 V from that of the stack with no layer, for an unknown cause. So the zero of these shifts is unsure by about that much, and those from the blank were mostly more negative than the measured ones.", "threshold_shift_of_all_cells_V": {"mean": -0.373, "standard_error": 0.072, "cells": 128, "mean_from_the_stack_with_no_layer": -0.108}, "r2SCAN": {"vacuum_step_hafnia_less_silica_eV": -2.586, "slab_gap_eV": 3.381, "highest_filled_state_shares": {"O": 0.97, "Si": 0.0, "Hf": 0.01, "Lu": 0.02, "Gd": 0.0}, "lowest_empty_state_shares": {"O": 0.15, "Si": 0.0, "Hf": 0.85, "Lu": 0.0, "Gd": 0.0}, "threshold_shift_V": 0.883, "largest_force_left_eV_per_angstrom": 0.112, "dopants": {"Gd": {"effective_coordination_number": 6.17, "oxygen_bond_angstrom": 2.375, "share_of_its_oxygens_on_Si": 0.54, "share_of_its_oxygens_on_Hf": 0.54}, "Lu": {"effective_coordination_number": 5.61, "oxygen_bond_angstrom": 2.218, "share_of_its_oxygens_on_Si": 0.56, "share_of_its_oxygens_on_Hf": 0.48}}, "Si_O_Si_bridges": 39, "oxygens_on_one_Si": 18, "O_O_bonds": 0}, "structure_from_the_learned_potentials": {"cell_angstrom": [10.5, 10.5, 29.0], "elements": "O O O O O Si Si Si Si O Si Si O O O O O O O O Si Si O O Si Si O O O O Si O O Si Si O O Si O O Si Si Si Si O Si O O O O O O Si Si O O O Si O O O O O Si O O O O O Si O O Hf O Hf Hf Hf Hf O O O O O O O O O O O Hf O O O O O O O O O O O O O O Hf Hf Hf O O O O O Hf Hf Hf O O O O O Hf Hf Hf Hf Hf Hf O Hf O Hf Hf O O O O O Hf Hf O O Hf O O O Lu Gd O Lu Gd O Lu O Lu O O Lu O O O O Lu O O O", "tags": "01101001111001001110010101100011110000111111101110000111000000000011100122111121112121122122212112121221121221212121121212212222112211112122211211111111111111111111", "positions_angstrom": [[1.5, 6.109, 8.576], [2.893, 3.211, 11.376], [1.209, 4.742, 15.695], [9.453, 1.032, 5.249], [0.264, 9.095, 13.331], [4.208, 8.184, 6.254], [9.647, 2.476, 6.044], [8.496, 6.075, 14.382], [1.714, 8.465, 13.668], [4.391, 9.895, 11.104], [8.868, 4.333, 8.897], [3.072, 6.487, 8.443], [7.533, 4.379, 7.945], [9.191, 7.171, 15.396], [8.498, 3.562, 5.63], [2.8, 2.696, 7.568], [2.135, 1.332, 9.814], [10.097, 2.808, 14.869], [4.894, 6.667, 12.112], [9.347, 2.106, 7.607], [7.524, 4.675, 6.359], [0.38, 4.165, 14.42], [7.769, 8.031, 7.688], [5.049, 5.206, 18.578], [6.704, 9.218, 7.718], [10.452, 5.991, 8.379], [9.308, 5.813, 9.561], [3.265, 4.152, 5.484], [8.193, 6.123, 5.974], [9.105, 8.671, 5.448], [2.0, 1.836, 11.331], [5.599, 1.6, 12.927], [9.285, 0.689, 9.756], [6.854, 0.934, 12.121], [9.963, 10.041, 5.76], [0.976, 9.902, 5.241], [5.645, 8.907, 6.533], [2.952, 1.328, 8.433], [6.454, 0.857, 10.533], [0.344, 1.963, 11.537], [2.786, 4.344, 12.543], [3.424, 6.957, 11.526], [9.356, 1.899, 10.85], [5.356, 4.852, 16.986], [1.456, 3.783, 13.294], [2.338, 2.895, 6.012], [7.097, 10.019, 12.893], [3.532, 6.926, 9.927], [8.917, 3.263, 10.085], [3.351, 7.867, 7.607], [0.69, 3.065, 5.879], [9.98, 10.101, 7.383], [4.397, 5.188, 6.122], [5.255, 10.434, 9.892], [5.918, 9.169, 9.118], [2.481, 0.938, 12.583], [5.934, 4.643, 5.919], [2.359, 10.478, 5.856], [3.961, 5.355, 7.69], [3.424, 9.337, 5.434], [2.252, 0.192, 7.488], [2.692, 1.472, 5.261], [4.458, 0.77, 8.696], [8.807, 7.499, 6.581], [10.143, 7.243, 7.444], [4.354, 6.725, 5.507], [2.596, 9.597, 14.524], [10.121, 4.486, 7.822], [8.329, 1.684, 12.088], [9.003, 0.622, 8.164], [7.481, 0.161, 7.734], [1.795, 7.246, 14.753], [3.73, 4.975, 23.33], [4.88, 3.224, 23.755], [8.585, 8.08, 19.747], [7.392, 1.514, 19.422], [0.011, 4.938, 19.315], [5.986, 0.048, 16.751], [10.13, 3.234, 23.759], [3.826, 7.229, 19.693], [1.128, 6.655, 20.104], [4.922, 8.968, 17.44], [2.438, 3.232, 23.706], [0.182, 2.202, 17.535], [5.201, 4.976, 21.941], [1.096, 10.119, 20.108], [6.962, 4.54, 17.348], [5.2, 8.477, 21.939], [10.127, 10.233, 23.754], [5.369, 8.598, 19.386], [7.685, 10.231, 23.704], [7.727, 8.481, 21.747], [5.201, 1.479, 21.936], [9.934, 8.43, 18.28], [2.435, 10.229, 23.701], [9.168, 0.442, 19.256], [2.075, 7.954, 17.535], [2.479, 1.484, 21.746], [6.417, 3.181, 20.155], [2.478, 8.483, 21.742], [9.776, 5.223, 13.838], [4.877, 10.228, 23.751], [4.875, 6.726, 23.754], [4.965, 0.549, 15.255], [5.672, 6.355, 13.895], [1.066, 10.234, 22.228], [3.984, 1.399, 19.76], [7.728, 4.98, 21.749], [10.126, 6.73, 23.755], [3.741, 9.804, 19.733], [7.683, 6.734, 23.704], [2.431, 1.511, 18.559], [6.319, 3.228, 22.229], [8.998, 9.967, 17.254], [1.069, 3.234, 22.23], [6.552, 6.923, 20.082], [9.915, 5.132, 17.47], [7.73, 1.483, 21.748], [6.354, 10.327, 20.211], [7.687, 3.231, 23.706], [0.508, 1.44, 19.334], [3.728, 8.477, 23.327], [8.978, 8.48, 23.332], [7.143, 4.904, 19.397], [6.315, 6.727, 22.23], [8.981, 4.98, 23.333], [2.434, 6.732, 23.697], [3.733, 1.477, 23.33], [8.876, 6.136, 19.666], [3.329, 5.19, 19.759], [6.316, 10.229, 22.229], [10.45, 8.483, 21.942], [7.262, 5.083, 14.746], [0.783, 3.243, 20.171], [7.754, 1.276, 17.323], [10.042, 10.238, 15.648], [8.982, 1.483, 23.333], [2.14, 8.443, 19.469], [10.451, 1.486, 21.943], [2.479, 4.978, 21.744], [1.064, 6.732, 22.226], [1.968, 4.89, 18.386], [4.956, 6.101, 15.99], [10.449, 4.982, 21.94], [3.606, 8.016, 15.958], [8.884, 3.287, 16.76], [5.008, 8.154, 14.335], [4.424, 9.993, 13.165], [0.971, 0.89, 14.285], [2.706, 8.209, 12.351], [8.61, 9.051, 14.088], [4.099, 4.459, 13.521], [4.421, 2.529, 14.532], [8.695, 3.445, 19.136], [5.479, 1.3, 18.393], [2.179, 3.137, 16.972], [2.403, 5.752, 11.901], [2.51, 2.027, 15.252], [7.518, 9.544, 15.926], [7.353, 8.86, 18.462], [0.516, 6.741, 16.47], [7.624, 7.116, 13.434], [4.512, 3.561, 16.478], [3.786, 3.32, 20.068]]}, "structure_after_r2SCAN": {"cell_angstrom": [10.5, 10.5, 29.0], "elements": "O O O O O Si Si Si Si O Si Si O O O O O O O O Si Si O O Si Si O O O O Si O O Si Si O O Si O O Si Si Si Si O Si O O O O O O Si Si O O O Si O O O O O Si O O O O O Si O O Hf O Hf Hf Hf Hf O O O O O O O O O O O Hf O O O O O O O O O O O O O O Hf Hf Hf O O O O O Hf Hf Hf O O O O O Hf Hf Hf Hf Hf Hf O Hf O Hf Hf O O O O O Hf Hf O O Hf O O O Lu Gd O Lu Gd O Lu O Lu O O Lu O O O O Lu O O O", "tags": "01101001111001001110010101100011110000111111101110000111000000000011100122111121112121122122212112121221121221212121121212212222112211112122211211111111111111111111", "positions_angstrom": [[1.5, 6.109, 8.576], [2.478, 3.42, 11.237], [0.587, 4.749, 15.492], [9.453, 1.032, 5.249], [-0.262, 9.191, 13.154], [4.208, 8.184, 6.254], [9.647, 2.476, 6.044], [7.979, 6.204, 14.278], [1.185, 8.54, 13.478], [4.238, 9.866, 11.05], [8.856, 4.331, 8.919], [3.072, 6.487, 8.443], [7.533, 4.379, 7.945], [8.713, 7.319, 15.238], [8.498, 3.562, 5.63], [2.8, 2.696, 7.568], [2.114, 1.335, 9.817], [9.457, 2.907, 14.573], [4.43, 6.824, 12.198], [9.347, 2.106, 7.607], [7.524, 4.675, 6.359], [-0.221, 4.242, 14.175], [7.769, 8.031, 7.688], [4.093, 5.274, 18.388], [6.704, 9.218, 7.718], [10.45, 5.989, 8.389], [9.305, 5.807, 9.58], [3.265, 4.152, 5.484], [8.193, 6.123, 5.974], [9.105, 8.671, 5.448], [1.875, 1.91, 11.287], [5.436, 1.998, 12.936], [9.198, 0.655, 9.768], [6.565, 1.12, 12.186], [9.963, 10.041, 5.76], [0.976, 9.902, 5.241], [5.645, 8.907, 6.533], [2.952, 1.328, 8.433], [6.265, 0.941, 10.591], [0.213, 1.791, 11.585], [2.274, 4.538, 12.405], [3.047, 7.114, 11.449], [9.208, 1.842, 10.872], [4.442, 4.858, 16.829], [0.895, 3.968, 13.056], [2.338, 2.895, 6.012], [6.571, 10.181, 12.968], [3.464, 6.991, 9.917], [8.874, 3.24, 10.112], [3.351, 7.867, 7.607], [0.69, 3.065, 5.879], [9.98, 10.101, 7.383], [4.397, 5.188, 6.122], [5.189, 10.415, 9.898], [5.938, 9.187, 9.143], [2.502, 1.211, 12.621], [5.934, 4.643, 5.919], [2.359, 10.478, 5.856], [3.961, 5.355, 7.69], [3.424, 9.337, 5.434], [2.252, 0.192, 7.488], [2.692, 1.472, 5.261], [4.458, 0.77, 8.696], [8.807, 7.499, 6.581], [10.143, 7.243, 7.444], [4.354, 6.725, 5.507], [2.048, 9.642, 14.368], [10.123, 4.47, 7.852], [8.185, 1.605, 12.122], [9.003, 0.622, 8.164], [7.481, 0.161, 7.734], [1.221, 7.279, 14.52], [2.712, 5.088, 23.079], [3.862, 3.336, 23.503], [7.732, 8.212, 19.543], [6.508, 1.669, 19.168], [-0.984, 5.021, 19.015], [5.287, 0.062, 16.558], [9.112, 3.346, 23.507], [2.84, 7.311, 19.504], [0.1, 6.775, 19.864], [4.113, 9.067, 17.266], [1.42, 3.344, 23.454], [-0.714, 2.293, 17.341], [4.183, 5.088, 21.69], [0.154, 10.233, 19.9], [6.023, 4.529, 17.195], [4.182, 8.589, 21.687], [9.109, 10.345, 23.502], [4.402, 8.685, 19.211], [6.667, 10.344, 23.453], [6.709, 8.593, 21.496], [4.183, 1.591, 21.684], [9.138, 8.693, 18.22], [1.417, 10.341, 23.45], [8.289, 0.68, 19.094], [1.282, 8.018, 17.3], [1.461, 1.596, 21.495], [5.47, 3.269, 19.921], [1.46, 8.595, 21.49], [9.234, 5.382, 13.648], [3.859, 10.34, 23.5], [3.857, 6.838, 23.502], [4.376, 0.626, 15.012], [5.132, 6.437, 13.943], [0.048, 10.346, 21.977], [3.192, 1.456, 19.486], [6.71, 5.092, 21.498], [9.108, 6.842, 23.503], [2.764, 9.891, 19.471], [6.666, 6.846, 23.453], [1.573, 1.583, 18.357], [5.301, 3.34, 21.978], [8.308, 10.202, 17.078], [0.051, 3.346, 21.979], [5.544, 6.996, 19.875], [9.067, 5.236, 17.141], [6.712, 1.595, 21.496], [5.255, 10.529, 19.977], [6.669, 3.344, 23.454], [-0.326, 1.58, 19.137], [2.71, 8.589, 23.076], [7.96, 8.593, 23.081], [6.187, 5.02, 19.198], [5.297, 6.84, 21.978], [7.963, 5.092, 23.082], [1.416, 6.845, 23.446], [2.715, 1.59, 23.078], [7.901, 6.262, 19.336], [2.372, 5.252, 19.542], [5.298, 10.341, 21.977], [9.432, 8.595, 21.691], [6.834, 5.166, 14.78], [-0.159, 3.39, 19.942], [6.941, 1.372, 17.084], [9.357, 10.403, 15.456], [7.964, 1.595, 23.082], [1.15, 8.539, 19.229], [9.433, 1.599, 21.691], [1.461, 5.09, 21.493], [0.046, 6.844, 21.974], [1.031, 4.997, 18.145], [4.207, 6.153, 15.854], [9.432, 5.094, 21.689], [2.897, 8.113, 15.794], [7.982, 3.447, 16.379], [4.491, 8.245, 14.379], [4.07, 9.959, 13.086], [0.318, 0.964, 14.01], [2.254, 8.38, 12.186], [8.095, 9.14, 14.023], [3.529, 4.568, 13.448], [3.681, 2.5, 14.235], [7.771, 3.623, 18.909], [4.638, 1.408, 18.07], [1.389, 3.138, 16.77], [1.956, 5.947, 11.735], [1.772, 2.029, 15.117], [6.899, 9.57, 15.827], [6.48, 9.069, 18.385], [-0.024, 6.653, 16.235], [7.037, 7.217, 13.393], [3.598, 3.608, 16.267], [2.842, 3.378, 19.83]]}, "run_times": ["melt and quench of 2 cells with the learned potential PET-MAD, 64 runs (164 atoms): 4,223 to 5,994 s each on 4 vCPUs (AMD EPYC).", "r²SCAN relaxation in VASP, 128 runs (164 atoms): 2,207 to 19,687 s each on 16 vCPUs (AMD EPYC, Intel Xeon).", "HSE06 single point in VASP, 4 runs (164 atoms): 1,446 to 2,193 s each on 16 vCPUs (AMD EPYC)."]}